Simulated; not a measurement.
{"material": "amorphous SiO₂/largely crystalline HfO₂ with an oxide layer of 75% Sr and 25% Ho", "family": "dipole layers between amorphous silica and largely crystalline hafnia", "design": {"dopant": "Sr", "codopant": "Ho", "share": 25}, "added_cations_1e14_per_cm2": {"Ho": 1.81, "Sr": 5.44}, "method": "Learned potentials made this structure. NEP89 quenched the two films, and PET-MAD relaxed them, and then, with every mass set to 25 u, melted the middle of the stack at 5000 K, held it at 3200 K for 4.5 ps, cooled it to 1400 K in 9 ps and then to 100 K, and relaxed it. r²SCAN in our DFT code at 500 eV (PAW, Γ point, dipole correction) then relaxed it for up to 12 steps, towards 0.12 eV/Å. Atoms tagged 0 stayed where the potentials put them, and those tagged 2 moved as one body. The undoped stacks' and crystalline oxides' values were calculated beforehand in our DFT code, with the same PAW files. A threshold shift is the vacuum step of a blank, which is the same stack with a layer of HfO₂, less this stack's. The learned potential is poor for open 4f shells, so it melted Y in place of Ho, and only the DFT relaxation tells the two apart. There Ho is trivalent, with its 4f electrons held in the core, so their levels are left out of the gap.", "check_against_measurements": "This method missed its check: for six elements, differences between mean shifts were 0.32 V off, where 0.25 was allowed and predicting no change gives 0.44. That supports a large change's direction, and not its size. The other quantities are unchecked. No measured shift was compared for Ho. Measured with Sr alone, in other stacks: the most negative of five caps of unknown dose (Kirsch et al., Applied Physics Letters, 2008), whose shifts were 0.25 to 0.6 V in size (Sivasubramani et al., VLSI Symposium 2007).", "limits": "There is no silicon channel, gate metal or fixed charge, and the layer was put at the interface by hand. The potentials have no explicit long-range electrostatics. PET-MAD's energies favour large dipoles more than r²SCAN's do, so it probably exaggerates differences between layers. The slab's free faces can set its gap. The melt's height is fixed by an assumed volume for each oxide, which the added thickness mostly repeats.", "note": "This is one small glass. Its step scatters from glass to glass by 0.6 to 1.2 V, depending on the layer, so only the mean of many is a prediction. A state's shares are as our DFT code divides it among the atoms, and another division would give other shares.", "caution": "Some of these results are doubtful; see the notes after them.", "zero_of_the_shifts": "The blank only adds HfO₂ to HfO₂, which should shift nothing, yet its vacuum step lies 0.26 ± 0.05 V from that of the stack with no layer, for an unknown cause. So the zero of these shifts is unsure by about that much, and those from the blank were mostly more negative than the measured ones.", "threshold_shift_of_all_cells_V": {"mean": -0.954, "standard_error": 0.081, "cells": 128, "mean_from_the_stack_with_no_layer": -0.689}, "r2SCAN": {"vacuum_step_hafnia_less_silica_eV": 0.194, "slab_gap_eV": 3.546, "highest_filled_state_shares": {"Si": 0.0, "O": 0.92, "Hf": 0.03, "Ho": 0.0, "Sr": 0.05}, "lowest_empty_state_shares": {"Si": 0.18, "O": 0.7, "Hf": 0.01, "Ho": 0.04, "Sr": 0.06}, "threshold_shift_V": -2.596, "largest_force_left_eV_per_angstrom": 0.104, "dopants": {"Ho": {"effective_coordination_number": 4.46, "oxygen_bond_angstrom": 2.214, "share_of_its_oxygens_on_Si": 0.5, "share_of_its_oxygens_on_Hf": 0.5}, "Sr": {"effective_coordination_number": 5.13, "oxygen_bond_angstrom": 2.52, "share_of_its_oxygens_on_Si": 0.5, "share_of_its_oxygens_on_Hf": 0.67}}, "Si_O_Si_bridges": 42, "oxygens_on_one_Si": 12, "O_O_bonds": 0}, "structure_from_the_learned_potentials": {"cell_angstrom": [10.5, 10.5, 29.0], "elements": "Si O O O O O Si Si Si O O Si O O O O Si O Si O O Si Si O O O Si O O Si O O Si Si O Si O Si O O Si Si Si O O O O O Si O O O O O O O O O Si O O O Si O Si O Si O O O Si O Hf Hf Hf O O O O O O O O O O O O Hf Hf Hf O O Hf Hf Hf O Hf Hf O Hf Hf O O O O O Hf O O O Hf Hf O Hf O O O Hf O Hf O O O O O O O O Hf O O O O O O Hf Hf Hf O Hf O O O O Ho O Sr O O Ho Sr O Sr O O O Sr Sr O Sr O", "tags": "11100010111010010101100000010100011110001100100101010010101101101001010122221122211221111112112221212121112211112111221221111222221221212221112211111111111111111", "positions_angstrom": [[7.787, 5.048, 11.259], [8.805, 5.29, 9.95], [5.778, 9.331, 10.156], [1.648, 9.165, 5.633], [3.771, 7.743, 5.255], [7.476, 1.032, 5.896], [3.686, 1.18, 11.589], [8.667, 5.42, 8.309], [4.002, 2.6, 14.129], [3.715, 1.291, 13.206], [2.024, 4.276, 12.074], [5.131, 8.196, 6.042], [7.709, 0.517, 10.394], [7.151, 5.95, 8.189], [3.136, 3.356, 7.198], [5.524, 4.815, 16.786], [9.757, 3.975, 6.286], [4.335, 4.349, 10.654], [4.71, 3.02, 7.17], [5.103, 1.797, 11.069], [1.811, 4.149, 9.484], [0.182, 9.459, 6.249], [2.316, 7.725, 5.951], [6.136, 0.165, 7.918], [9.752, 8.157, 5.911], [8.655, 4.036, 7.475], [6.038, 0.501, 6.358], [9.095, 8.936, 11.625], [9.465, 2.635, 5.481], [1.487, 3.305, 10.861], [4.958, 1.707, 6.232], [1.26, 6.576, 5.532], [10.224, 6.617, 6.096], [4.414, 8.872, 10.846], [3.454, 10.159, 11.084], [5.395, 3.186, 10.246], [8.826, 0.86, 16.343], [5.891, 5.716, 7.2], [1.317, 1.88, 8.5], [0.708, 3.971, 7.004], [6.839, 10.099, 9.239], [3.608, 4.713, 12.049], [0.189, 0.71, 8.658], [9.818, 6.382, 7.668], [2.553, 8.308, 13.683], [0.458, 9.828, 7.824], [9.933, 0.17, 5.533], [6.902, 3.651, 10.647], [9.016, 1.282, 6.249], [2.468, 2.008, 10.973], [6.062, 6.858, 6.026], [10.299, 0.201, 10.145], [9.345, 1.273, 7.87], [4.539, 5.926, 8.092], [3.672, 7.763, 9.928], [2.402, 7.455, 7.561], [3.592, 6.243, 12.398], [9.585, 5.311, 5.358], [8.937, 9.791, 10.336], [10.49, 2.869, 10.997], [4.741, 8.423, 7.612], [4.841, 8.392, 12.347], [9.632, 0.416, 15.017], [5.104, 2.772, 8.714], [3.87, 7.512, 13.347], [5.697, 9.625, 5.535], [1.774, 3.389, 8.069], [8.519, 4.25, 12.508], [5.662, 4.224, 6.6], [2.703, 3.044, 15.002], [3.788, 7.325, 8.368], [8.184, 9.167, 9.004], [4.344, 4.455, 23.305], [7.844, 9.707, 23.324], [6.094, 1.79, 22.209], [7.844, 0.675, 21.931], [4.059, 2.061, 17.62], [2.387, 5.391, 16.337], [6.096, 8.413, 23.693], [4.345, 3.202, 21.721], [7.848, 8.456, 21.738], [2.921, 4.056, 18.622], [6.91, 7.26, 15.114], [6.092, 5.602, 23.738], [6.091, 0.356, 23.745], [3.187, 9.098, 16.296], [8.155, 2.69, 18.093], [3.813, 3.814, 16.624], [4.687, 9.701, 19.811], [5.456, 8.372, 16.245], [5.976, 7.595, 20.07], [4.344, 0.674, 21.923], [8.968, 4.457, 18.025], [2.271, 5.974, 18.454], [4.344, 9.709, 23.32], [0.844, 0.676, 21.924], [0.844, 4.456, 23.311], [1.02, 2.989, 19.531], [4.346, 8.454, 21.737], [2.275, 7.429, 15.726], [7.843, 4.454, 23.309], [2.783, 9.745, 19.393], [2.594, 0.359, 23.741], [4.057, 6.791, 17.926], [5.247, 9.627, 17.997], [0.332, 10.01, 18.294], [2.596, 7.044, 22.218], [9.591, 3.163, 23.684], [0.347, 4.784, 18.833], [9.885, 1.929, 20.078], [5.846, 5.986, 18.47], [1.029, 8.598, 19.542], [9.597, 8.415, 23.694], [7.849, 8.167, 19.461], [0.739, 0.253, 15.308], [6.936, 6.211, 11.885], [7.845, 5.93, 21.925], [9.593, 1.793, 22.213], [2.325, 7.057, 20.106], [9.596, 7.046, 22.219], [2.596, 5.603, 23.738], [1.204, 7.515, 17.67], [8.105, 10.038, 18.956], [9.725, 7.641, 19.961], [2.632, 1.953, 20.142], [2.595, 3.163, 23.676], [0.84, 3.202, 21.727], [9.595, 0.358, 23.745], [2.594, 1.792, 22.207], [7.844, 3.203, 21.724], [7.9, 5.847, 18.86], [9.594, 5.603, 23.739], [0.846, 5.927, 21.925], [6.954, 7.745, 17.634], [0.845, 8.453, 21.737], [9.354, 0.994, 18.326], [0.844, 9.71, 23.32], [6.095, 7.045, 22.217], [6.093, 3.161, 23.678], [4.427, 2.778, 19.566], [5.52, 4.397, 19.548], [5.568, 1.159, 19.919], [4.346, 5.928, 21.92], [2.594, 8.415, 23.691], [8.73, 2.216, 11.86], [9.068, 4.968, 16.152], [9.069, 7.598, 16.2], [9.108, 9.437, 14.562], [4.428, 3.877, 13.164], [2.09, 0.316, 17.11], [7.195, 8.613, 13.241], [5.991, 9.852, 15.223], [0.522, 4.537, 14.729], [9.382, 1.42, 13.716], [5.176, 2.652, 15.216], [0.697, 2.084, 17.8], [6.321, 1.102, 16.868], [6.754, 5.022, 14.564], [0.559, 7.048, 14.831], [0.492, 9.091, 13.152], [4.304, 7.024, 14.835]]}, "structure_after_r2SCAN": {"cell_angstrom": [10.5, 10.5, 29.0], "elements": "Si O O O O O Si Si Si O O Si O O O O Si O Si O O Si Si O O O Si O O Si O O Si Si O Si O Si O O Si Si Si O O O O O Si O O O O O O O O O Si O O O Si O Si O Si O O O Si O Hf Hf Hf O O O O O O O O O O O O Hf Hf Hf O O Hf Hf Hf O Hf Hf O Hf Hf O O O O O Hf O O O Hf Hf O Hf O O O Hf O Hf O O O O O O O O Hf O O O O O O Hf Hf Hf O Hf O O O O Ho O Sr O O Ho Sr O Sr O O O Sr Sr O Sr O", "tags": "11100010111010010101100000010100011110001100100101010010101101101001010122221122211221111112112221212121112211112111221221111222221221212221112211111111111111111", "positions_angstrom": [[7.792, 5.002, 11.241], [8.815, 5.266, 9.932], [5.786, 9.26, 10.13], [1.648, 9.165, 5.633], [3.771, 7.743, 5.255], [7.476, 1.032, 5.896], [3.68, 1.148, 11.53], [8.667, 5.42, 8.309], [3.939, 2.518, 14.078], [3.683, 1.214, 13.141], [1.986, 4.24, 12.052], [5.131, 8.196, 6.042], [7.7, 0.472, 10.381], [7.151, 5.95, 8.189], [3.136, 3.356, 7.198], [5.374, 4.734, 16.682], [9.757, 3.975, 6.286], [4.319, 4.318, 10.632], [4.71, 3.02, 7.17], [5.111, 1.765, 11.04], [1.778, 4.152, 9.476], [0.182, 9.459, 6.249], [2.316, 7.725, 5.951], [6.136, 0.165, 7.918], [9.752, 8.157, 5.911], [8.655, 4.036, 7.475], [6.038, 0.501, 6.358], [9.041, 8.824, 11.533], [9.465, 2.635, 5.481], [1.463, 3.27, 10.84], [4.958, 1.707, 6.232], [1.26, 6.576, 5.532], [10.224, 6.617, 6.096], [4.407, 8.844, 10.828], [3.46, 10.144, 10.983], [5.394, 3.168, 10.247], [8.716, 0.755, 16.218], [5.891, 5.716, 7.2], [1.317, 1.88, 8.5], [0.708, 3.971, 7.004], [6.828, 10.069, 9.231], [3.576, 4.668, 12.024], [0.189, 0.71, 8.658], [9.818, 6.382, 7.668], [2.492, 8.258, 13.599], [0.458, 9.828, 7.824], [9.933, 0.17, 5.533], [6.907, 3.622, 10.616], [9.016, 1.282, 6.249], [2.482, 1.999, 10.904], [6.062, 6.858, 6.026], [10.284, 0.162, 10.122], [9.345, 1.273, 7.87], [4.539, 5.926, 8.092], [3.646, 7.74, 9.918], [2.402, 7.455, 7.561], [3.566, 6.205, 12.328], [9.585, 5.311, 5.358], [8.928, 9.74, 10.292], [10.477, 2.791, 10.952], [4.741, 8.423, 7.612], [4.796, 8.357, 12.323], [9.572, 0.29, 14.936], [5.104, 2.772, 8.714], [3.81, 7.464, 13.297], [5.697, 9.625, 5.535], [1.774, 3.389, 8.069], [8.539, 4.186, 12.465], [5.662, 4.224, 6.6], [2.614, 2.952, 14.905], [3.788, 7.325, 8.368], [8.173, 9.162, 8.934], [4.166, 4.337, 23.183], [7.666, 9.59, 23.201], [5.916, 1.673, 22.086], [7.666, 0.558, 21.809], [3.891, 1.93, 17.516], [2.271, 5.291, 16.222], [5.918, 8.295, 23.57], [4.167, 3.084, 21.598], [7.67, 8.339, 21.616], [2.753, 3.944, 18.515], [6.824, 7.173, 15.022], [5.914, 5.484, 23.616], [5.913, 0.238, 23.622], [3.081, 9.014, 16.224], [8.016, 2.586, 17.929], [3.682, 3.714, 16.548], [4.515, 9.579, 19.722], [5.348, 8.286, 16.167], [5.803, 7.482, 19.952], [4.166, 0.557, 21.801], [8.824, 4.352, 17.914], [2.103, 5.865, 18.339], [4.165, 9.591, 23.198], [0.666, 0.558, 21.802], [0.666, 4.338, 23.188], [0.86, 2.892, 19.422], [4.168, 8.336, 21.615], [2.179, 7.35, 15.653], [7.664, 4.337, 23.187], [2.625, 9.633, 19.261], [2.416, 0.241, 23.619], [3.894, 6.688, 17.821], [5.111, 9.517, 17.922], [0.201, 9.898, 18.173], [2.418, 6.927, 22.095], [9.412, 3.045, 23.562], [0.197, 4.686, 18.692], [9.715, 1.834, 19.947], [5.686, 5.884, 18.386], [0.862, 8.49, 19.431], [9.419, 8.297, 23.572], [7.686, 8.084, 19.358], [0.666, 0.115, 15.251], [6.924, 6.158, 11.845], [7.666, 5.812, 21.803], [9.415, 1.676, 22.09], [2.149, 6.939, 19.984], [9.417, 6.928, 22.096], [2.418, 5.486, 23.616], [1.057, 7.413, 17.543], [7.966, 9.938, 18.808], [9.558, 7.543, 19.819], [2.455, 1.836, 20.022], [2.417, 3.045, 23.554], [0.661, 3.085, 21.604], [9.417, 0.24, 23.623], [2.416, 1.674, 22.085], [7.665, 3.085, 21.601], [7.737, 5.715, 18.751], [9.416, 5.485, 23.616], [0.668, 5.81, 21.802], [6.815, 7.634, 17.541], [0.666, 8.336, 21.614], [9.233, 0.891, 18.199], [0.666, 9.592, 23.197], [5.917, 6.928, 22.095], [5.915, 3.043, 23.555], [4.254, 2.657, 19.463], [5.332, 4.288, 19.434], [5.404, 1.049, 19.812], [4.167, 5.81, 21.798], [2.416, 8.298, 23.568], [8.714, 2.162, 11.833], [8.941, 4.89, 16.044], [8.98, 7.501, 16.142], [9.038, 9.318, 14.482], [4.382, 3.804, 13.123], [1.985, 0.215, 17.076], [7.137, 8.563, 13.204], [5.888, 9.757, 15.136], [0.417, 4.469, 14.642], [9.338, 1.283, 13.613], [5.11, 2.548, 15.155], [0.57, 1.969, 17.694], [6.204, 0.994, 16.828], [6.721, 4.921, 14.559], [0.477, 6.955, 14.718], [0.394, 8.921, 13.077], [4.22, 6.951, 14.775]]}, "notes_on_the_results": {"known_limit": "Where our DFT code holds a lanthanide's 4f shell in the core, it uses pslibrary's PAW files with an added f projector. That projector was set by agreement with VASP, so a repeat in VASP isn't wholly independent. "}, "run_times": ["melt and quench of 2 cells with the learned potential PET-MAD, 64 runs (161 atoms): 2,515 to 6,656 s each on 4 vCPUs (AMD EPYC, Intel Xeon).", "r²SCAN relaxation in our DFT code, 128 runs (161 atoms): 128 to 1,848 s each on 16 vCPUs (AMD EPYC, Intel Xeon).", "HSE06 single point in our DFT code, 4 runs (161 atoms): 502 to 836 s each on 16 vCPUs (AMD EPYC, Intel Xeon)."]}